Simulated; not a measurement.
{"formula": "Y2ZnC", "space_group": "P6_3/mmc", "property": "optical response and colour of a metal", "method": {"name": "r²SCAN", "program": "dft", "known_error": "In our tests on 21 metals, its reflectance near 633 nm missed the measured one by 4 percentage points in the median, but by 19 to 28 in copper, TiN and AuAl₂, and in an earlier test by 38 in VN."}, "notes": ["The spectrum is that of independent particles, without local fields or spin–orbit coupling. The free electrons' damping isn't calculated, but taken as 0.1 eV. The transitions between bands are smeared by 0.1 eV, and their lifetimes, which would smooth peaks and dips, are left out.", "A reflectance is a flat surface's at normal incidence, and the colour is that of its mirror reflection in daylight. They and ε are means over polarisations. The film is free-standing and has that mean ε, and the sunlight is AM1.5G. The sphere is far smaller than the wavelength, and a value for a range is a mean over photon energy. The dip is the lowest clear local minimum from 390 to 750 nm, and its place is only rough.", "These are the figures of the magnetic order that is given, and can change much with that order. The plasma energy and colour can be far off if the moments are false.", "The lowest plasmon is taken as the first energy at which ε₁ rises through zero with an ε₂ under 2, or under 5 if that zero is sharp. The strongest peak of energy loss can lie far higher. Over 8 eV ε₁ often grazes zero, so the plasmon can be many eV wide, and another zero could have counted. Its energy hasn't been tested against measurement.", "The remaining notes are on the crystal's structure and ground state.", "r²SCAN can give a metal moments that are too large, or that the real one lacks, and can choose the wrong order."], "values": {"unscreened_plasma_energy_of_free_electrons_eV": 2.69, "least_unscreened_plasma_energy_over_polarisations_eV": 0.3, "polarisation_of_plasmon_and_onset": "across c", "lowest_plasmon_eV": 12.12, "interband_onset_eV": null, "reflectance_percent": {"450 nm": 46, "550 nm": 48, "633 nm": 43, "650 nm": 44}, "permittivity_at_633_nm": {"ε1": 3.3, "ε2": 13}, "dip_in_reflectance": {"wavelength_nm": 720, "reflectance_percent": 43}, "interband_ε2": {"0.5 eV": 20, "0.75 eV": 38, "1 eV": 35, "1.25 eV": 17, "1.5 eV": 12, "2 eV": 13, "3 eV": 7.2, "5 eV": 4.9}, "colour_CIELAB": {"L*": 74, "a*": -6, "b*": 1, "C*": 6}, "sunlight_absorbed_by_an_opaque_piece_percent": 50, "daylight_through_a_10_nm_film_percent": 31, "width_of_hyperbolic_range_eV": 0.03, "absorption_of_a_small_sphere_in_water_um2_per_um3": {"400 to 700 nm": 23, "700 to 1350 nm": 8.2}, "mean_interband_ε2_from_800_to_2500_nm": 26}, "structure": {"cell": {"a": 3.629, "c": 14.844}, "sites": [["Y", "4f", "1/3", "2/3", 0.5907], ["Zn", "2c", "1/3", "2/3", 0.25], ["C", "2a", 0, 0, 0]], "relaxed_in": "r²SCAN", "starting_structure": "a calculated one from the Open Quantum Materials Database"}, "ground_state": {"method": "r²SCAN", "program": "dft", "energy_above_hull_meV_per_atom": 121, "magnetic_order": "antiferromagnetic"}, "notes_on_the_results": {"notes": ["The free electrons' plasma energy is 2.69 eV (3.3 across c and 0.3 along c). The plasmon is given for light polarised across c, where the crystal conducts best. That polarisation's ε₁ first rises through zero at 0.54 eV, but with an ε₂ of 26 that is too damped to count as a plasmon. The lowest zero that is sharp, or has little loss, is the plasmon at 12.12 eV.", "Up to 8 eV, the mean ε₂ of the transitions between bands has local peaks of 44 at 0.8 eV and 15 at 2.2 eV. For light polarised across c, the ε₂ of the transitions between bands is already over 1 at 0.3 eV, the lowest energy that is looked at, so no onset is given. A clear window, in which it stays under 1 just above the plasmon, is looked for only where the plasmon lies under 5 eV.", "At 633 nm, depending on the polarisation, it reflects 44% across c and 41% along c, a contrast of 3 points.", "The absorption of a small sphere of it in water has no strong, clear peak between 0.5 and 5 eV, but rises to 59 μm² per μm³ by 5 eV. The sphere's plasmon needs ε₁ near −3.5 and a small ε₂.", "From 6.15 eV to 7.72 eV, ε₁ is negative for one polarisation and positive for another, and that is the widest of several such stretches. But to count as hyperbolic it has to be larger in size than ε₂ in both, and no such range is 0.05 eV wide. Within that stretch it comes nearest at 7.56 eV, where ε is 0.89 + 4.8i across c and −1.6 + 3.8i along c."]}, "run_times": {"this_property": ["r²SCAN single point with independent-particle optics (8 atoms, 784 k-points, 108 bands, k·p interpolation between the k-points, spin-polarised): 6.9 min on 4 vCPUs (Intel Xeon)."]}}